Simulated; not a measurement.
{"formula": "La6RuIr2Au", "space_group": "R3", "property": "orbital make-up of the electronic states", "method": {"name": "r²SCAN, with Löwdin's projections of the states", "program": "our DFT code", "known_error": "In our tests on 61 crystals, our DFT code and VASP agreed within 0.05 eV on a centre and 1 point on a share nine times in ten, but another choice of orbitals often changes a share by 10 to 60% of itself, and typically moves a centre by 0.1 eV, or by 0.3 for an early metal's d and 0.7 for a metal's p."}, "notes": ["Our DFT code projects the states on free atoms' orbitals, made orthogonal by Löwdin's method, and our own script averages over energy, so counts and shares are approximate.", "A shell's centre is the mean energy of the middle 80% of its filled states, over all its element's atoms, and its marks are the means around their 10% and 90% points. Its count includes its share of the bonds, so a formally empty shell has one too.", "Energies are from the Fermi level, and states are counted down to −12 eV, or −17 for La 5d. A shell may have gaps between its marks, so its centre is a mean and needn't be a level. Weight in a distant band can pull a mark far out, and the centre too.", "Densities of states are of both spins, and are converged to about 5%, except beside narrow peaks and in dips. Those at the Fermi level are averaged over about 0.1 eV, so beside a steep edge they take in its tail.", "The rest of the states lies in shells that aren't named, such as most elements' outer s, or in no orbital, as between the atoms. Most metals' empty p shells aren't projected on, so their neighbours' counts and shares take in part of that weight.", "The d shell of La is wide enough to take in part of the neighbours' states, so its weight in the filled states and at the Fermi level can be too high.", "The f shell of La is empty in the free atom, so its count is mixed in from other states, and its weight in the filled states and at the Fermi level depends much on the projection.", "These states are calculated without spin–orbit coupling, which would split Au 5d and Ir 5d."], "structure": {"cell": {"a": 7.287, "c": 20.135}, "sites": [["La", "9b", 0.0021, 0.3456, 0], ["La", "9b", 0.005, 0.6447, 0.1737], ["Ru", "3a", 0, 0, 0.5876], ["Ir", "3a", 0, 0, 0.418], ["Ir", "3a", 0, 0, 0.9239], ["Au", "3a", 0, 0, 0.0892]], "relaxed_in": "r²SCAN", "starting_structure": "a calculated one from the Alexandria database"}, "values": {"filled_shells": {"La 5d": {"electrons_per_atom": 2.0, "centre_eV": -2.13, "lower_mark_eV": -4.1, "upper_mark_eV": -0.4}, "La 4f": {"electrons_per_atom": 0.2, "centre_eV": -2.05, "lower_mark_eV": -3.6, "upper_mark_eV": -0.4}, "Ru 4d": {"electrons_per_atom": 7.4, "centre_eV": -1.99, "lower_mark_eV": -2.9, "upper_mark_eV": -1.5}, "Ir 5d": {"electrons_per_atom": 8.0, "centre_eV": -2.69, "lower_mark_eV": -3.3, "upper_mark_eV": -1.9}, "Au 5d": {"electrons_per_atom": 9.5, "centre_eV": -5.3, "lower_mark_eV": -5.4, "upper_mark_eV": -5.0}}, "states_at_the_fermi_level_per_eV_per_atom": 0.66, "mean_states_per_eV_per_atom_in_ranges_from_the_fermi_level": {"−1.5 to 0 eV": 0.48, "−0.3 to 0 eV": 0.49, "0 to 0.3 eV": 0.8, "0 to 1.5 eV": 1.2}, "shares_at_the_fermi_level_percent": {"La 5d": 60, "La 4f": 6, "Ir 5d": 4, "Ru 4d": 3, "Au 5d": 1, "the rest": 25}, "states_at_the_fermi_level_per_eV_per_atom_of_its_element": {"La 5d": 0.67, "La 4f": 0.069, "Ru 4d": 0.23, "Ir 5d": 0.14, "Au 5d": 0.049}}, "ground_state": {"method": "r²SCAN", "program": "our DFT code", "energy_above_hull_meV_per_atom": 67, "magnetic_order": "none"}, "notes_on_the_results": {"notes": ["Within 1.5 eV of the Fermi level the density of states, per eV and atom and averaged over about 0.1 eV, is highest (1.69) at +1.00 eV. Within 1.5 eV of the Fermi level it is lowest (0.24) at −1.35 eV."]}, "run_times": {"this_property": ["Our DFT code, r²SCAN single point with density of states (10 atoms, 6×6×6 k-mesh, 11×11×11 k-mesh for the density of states): 97 s on 16 vCPUs (AMD EPYC)."]}}